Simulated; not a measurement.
{"formula": "CsMnSn2Cl8", "space_group": "P-1", "property": "relaxed structure and formation energy", "method": {"name": "r²SCAN+U+rVV10 (U = 1.7 eV on Mn)", "program": "dft", "known_error": "On oxides and halides with a U in our tests, it missed measured formation enthalpies by 0.03 eV per atom and volumes by 2% on average. Its competing phases and elements may have used any of our builds. Put on one zero, their energies agreed within 0.13 meV per atom in nine of ten, but about one magnetic run in fifty ended in another state."}, "notes": ["A learned potential took the relaxation's first steps, and DFT finished it. No distortion of lower symmetry was looked for, except any that an order of spins or orbitals brings, so the crystal may be unstable against one.", "The values with spin–orbit coupling rest on a further run, with no atom moved and the spins started along c. All the others leave it out.", "The hull is built from a list of measured and predicted phases of these elements, in the same method. Most of those were relaxed by a learned potential and then loosely by DFT, which in a few left the potential's cell as it was.", "The energies of the metals with a U, and of O₂, F₂ and Cl₂, each have a shift that is fitted to measured formation enthalpies.", "A label such as Cl1 counts that element's sites, in the structure's order.", "The formation energy is relative to bcc Cs, Mn's fitted energy, grey Sn and Cl₂'s fitted energy.", "Our list of phases has no other structure of this formula, so none was compared.", "In our tests on five chlorides and bromides, the gap in r²SCAN with a U was up to 1.5 eV too narrow.", "r²SCAN+U+rVV10 can choose the wrong magnetic order, or give one to a crystal that really has none."], "caution": "Some of these results are doubtful; see the notes after them.", "values": {"formation_energy_eV_per_atom": -1.388, "energy_above_hull_meV_per_atom": 128, "band_gap_eV": 0.95, "gap_is_direct": false, "least_direct_gap_eV": 0.98, "density_g_per_cm3": 3.38, "volume_Å3_per_atom": 29.02, "magnetic_order": "ferromagnetic", "kind_of_order_is_decided_in_this_method": false, "net_moment_μB_per_formula_unit": 4.0, "formation_energy_with_spin_orbit_eV_per_atom": -1.383, "band_gap_with_spin_orbit_eV": 0.95, "dimensions_of_bonding": 3, "is_polar": false, "nearest_neighbours_Å": {"Mn–Cl": 2.28, "Sn–Cl": 2.56, "Cs–Cl": 3.46}, "neighbours": {"Cs": "10 Cl at 3.46 to 3.72 Å [2 more Cl at 4.41 Å]", "Mn": "6 Cl (2 at 2.28, 2 at 2.30 and 2 at 2.75 Å) [MnCl₆ octahedron, uneven bonds, angles 86 to 94°]", "Sn": "4 Cl at 2.56 to 2.92 Å [SnCl₄, all to one side, with angles of 75 to 150°; 2 more Cl at 3.37 to 3.46 Å]", "Cl1": "1 Sn at 2.56 Å, 1 Mn at 2.75 Å (Sn–Cl–Mn 128°) and 1 Cs at 3.46 Å", "Cl2": "1 Mn at 2.28 Å and 1 Cs at 3.50 Å", "Cl3": "1 Mn at 2.30 Å, 1 Sn at 2.77 Å (Mn–Cl–Sn 102°) and 1 Cs at 3.72 Å", "Cl4": "2 Sn at 2.59 and 2.92 Å (105° apart) and 2 Cs at 3.49 and 3.58 Å"}, "shortest_distances_of_other_pairs_Å": {"Mn–Sn": 3.95}, "lowest_mixture_of_other_formulas": [{"formula": "SnCl2", "space_group": "Pnma", "share_of_atoms": 0.375, "formation_energy_eV_per_atom": -1.144, "structure_is_from": "the Materials Project"}, {"formula": "Cs2SnCl6", "space_group": "Fm-3m", "share_of_atoms": 0.375, "formation_energy_eV_per_atom": -1.808, "structure_is_from": "the Materials Project"}, {"formula": "MnCl2", "space_group": "R-3m", "share_of_atoms": 0.25, "formation_energy_eV_per_atom": -1.635, "structure_is_from": "the Materials Project"}], "energy_above_that_mixture_meV_per_atom": 128}, "structure": {"cell": {"a": 5.843, "b": 7.14, "c": 8.686, "alpha": 78.99, "beta": 80.91, "gamma": 81.02}, "sites": [["Cs", "1a", 0, 0, 0], ["Mn", "1b", 0, 0, 0.5], ["Sn", "2i", 0.3776, 0.3918, 0.2471], ["Cl", "2i", 0.1907, 0.7078, 0.717], ["Cl", "2i", 0.0983, 0.2373, 0.6087], ["Cl", "2i", 0.3413, 1.0023, 0.3272], ["Cl", "2i", 0.4423, 0.2855, -0.027]], "relaxed_in": "r²SCAN+U+rVV10 (U = 1.7 eV on Mn)", "before_relaxation": {"source": "a calculated one from the Alexandria database", "space_group": "P-1", "cell": {"a": 6.139, "b": 7.588, "c": 9.322, "alpha": 75.81, "beta": 75.62, "gamma": 76.16}, "sites": [["Cs", "1a", 0, 0, 0], ["Mn", "1b", 0, 0, 0.5], ["Sn", "2i", 0.396, 0.4496, 0.2397], ["Cl", "2i", 0.1962, 0.6932, 0.7302], ["Cl", "2i", 0.2294, 0.1903, 0.5101], ["Cl", "2i", 0.2658, 0.8853, 0.3144], ["Cl", "2i", 0.4295, 0.2823, 0.0164]]}}, "notes_on_the_results": {"notes": ["The lowest orders that were compared lie within 1 meV per magnetic atom of each other, so in this method the crystal would order only below about 10 K, if at all, unless other pairs of spins couple more strongly.", "The crystal's relaxation moved far from the starting structure.", "Through its 6 Cl, Mn shares corners with 4 Sn. Through its 4 Cl, Sn shares an edge with 1 Sn, and corners with 2 Mn. That count leaves out Cs.", "The magnetic order is undecided, since the lowest states are too close to rank with confidence.", "The gap depends on the order: in r²SCAN+U+rVV10 and on the same k-points, another state, with opposed spins and no net moment, has a gap that is 0.07 eV wider.", "Occupations of the d shells' natural orbitals, out of 1 for each spin, with U = 1.7 eV on Mn: Mn, majority 1.00 × 3, 0.99, 0.62 and minority 0.27, 0.11, 0.08, 0.06, 0.05.", "The electrons with a U may settle in several states, and this is the lowest that a search found in this cell.", "The band gap is indirect, from a point near k = (0.31, −0.12, 0.22) to the zone-boundary point k = (0.5, 0, 0.5). At their nearest, the two edges' k-points lie 0.27 Å⁻¹ apart. Both edges of the gap belong to the majority spin. The least direct gap within one spin lies at a point near k = (0.39, 0.09, 0.35). Here k is in the reciprocal axes of the conventional cell."]}, "run_times": {"relaxation_and_ground_state": ["The learned potential PET-OMat, first guess at the structure, which DFT may not use (12 atoms): 12 s on 4 vCPUs (AMD EPYC).", "r²SCAN+U+rVV10 single point, 19 runs (spin-polarised): from 7 s (12 atoms, 24 k-points) to 46 s (24 atoms, 48 k-points, light settings) on 16 vCPUs, summing to 6.1 min.", "r²SCAN+U+rVV10 single point, 2 runs (12 atoms, 18 k-points, spin-polarised, light settings): 11 to 12 s each on 4 vCPUs (Intel Xeon).", "r²SCAN+U+rVV10 search for the lowest filling of the orbitals, 2 runs (12 atoms, 8 k-points, spin-polarised, light settings): 25 to 31 s each on 4 vCPUs (Intel Xeon).", "r²SCAN+U+rVV10 relaxation, 5 runs (spin-polarised): from 14 s (12 atoms, 32 k-points, 2 steps) to 32 s (12 atoms, 140 k-points, 2 steps) on 16 vCPUs, summing to 1.9 min.", "r²SCAN+U+rVV10 single point with band energies, 3 runs (12 atoms, spin-polarised): from 12 s (140 k-points, bands at 46 k-points) to 30 s (140 k-points, bands at 206 k-points) on 16 vCPUs, summing to 61 s.", "r²SCAN+U+rVV10+SOC single point with band energies (12 atoms, 45 k-points, bands at 18 k-points): 17 s on 16 vCPUs (AMD EPYC).", "Together these used 2.6 vCPU-hours."]}}